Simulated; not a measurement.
{"formula": "Rh2Ge3Se3", "space_group": "R-3", "property": "band gap", "method": {"name": "HSE06, without phonons or spin–orbit coupling, but for the values that name the coupling", "program": "dft"}, "notes": ["HSE06's band edges were sought on its k-mesh, at points where the ground state's bands lie at or near their edges, and where its own levels pointed to a narrower gap. So a place that symmetry doesn't fix is usually taken from those bands, and is only rough.", "Coordinates of k are in the reciprocal axes of the conventional cell."], "values": {"band_gap_eV": 0.97, "gap_type": "indirect, but nearly direct", "valence_top_at": "Γ", "conduction_bottom_at": "near k = (0.33, −0.05, 0.45)", "least_direct_gap_eV": 0.99, "least_direct_gap_at": "Γ", "band_gap_with_spin_orbit_eV": 0.96}, "structure": {"cell": {"a": 12.125, "c": 14.93}, "sites": [["Rh", "6c", 0, 0, 0.2469], ["Rh", "18f", 0.0011, 0.4973, 0.2491], ["Ge", "18f", 0.0106, 0.174, 0.8391], ["Ge", "18f", 0.0587, 0.6036, 0.106], ["Se", "18f", 0.0242, 0.1866, 0.3338], ["Se", "18f", 0.0509, 0.597, 0.5966]], "relaxed_in": "r²SCAN", "starting_structure": "a calculated one from the Materials Project"}, "ground_state": {"method": "r²SCAN", "program": "dft", "energy_above_hull_meV_per_atom": 0, "band_gap_eV": 0.65, "magnetic_order": "none"}, "notes_on_the_results": {"notes": ["At their nearest, the two edges' k-points lie 0.27 Å⁻¹ apart.", "The gap with spin–orbit coupling is HSE06's, less the 0.01 eV that the coupling takes from the gap in r²SCAN on this structure."], "on_the_method": {"known_error": "In our tests on 13 compounds of Ru, Rh or Os without moments, to which it gave under 2.3 eV, HSE06's gap was always wider than the measured one, by 0.35 eV on average."}}, "run_times": {"this_property": ["HSE06 single point with band energies (32 atoms, 32 k-points, bands at 1 k-point): 96 s on 32 vCPUs (Intel Xeon).", "HSE06 single point (32 atoms, 32 k-points): 3.3 min on 32 vCPUs (AMD EPYC).", "r²SCAN+SOC single point with band energies (32 atoms, 32 k-points, with a search for the band edges over many further k-points): 65 s on 16 vCPUs (AMD EPYC).", "Together these used 2.9 vCPU-hours.", "Of these, the runs added for a study of the band edges with spin–orbit coupling (methods run: r²SCAN+SOC) used 17 vCPU-minutes.", "A calculation may also rest on runs that weren't added for it."]}}